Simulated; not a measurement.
{"formula": "Rb2ScNp3O12", "space_group": "C2/m", "property": "orbital make-up of the electronic states", "method": {"name": "r²SCAN+U (U = 1 eV on Np), with Löwdin's projections of the states", "program": "dft", "known_error": "We haven't tested it with a U on an f shell, and without a U another choice of orbitals often changes a share by 10 to 60% of itself, and typically moves a centre by 0.1 eV, or by 0.3 for an early metal's d and 0.7 for a metal's p."}, "notes": ["The DFT code projects the states on free atoms' orbitals, made orthogonal by Löwdin's method, and our own script averages over energy, so counts and shares are approximate.", "A shell's centre is the mean energy of the middle 80% of its filled states, over all its element's atoms, and its marks are the means around their 10% and 90% points. Its count includes its share of the bonds, so a formally empty shell has one too.", "What a shell has below the lowest energy that is counted, as in the 2s bands of N, O and F, is left out, so its count can be short.", "Energies are from the valence-band top, and states are counted down to −12 eV, or −17 for Rb 4p. A shell may have gaps between its marks, so its centre is a mean and needn't be a level. Weight in a distant band can pull a mark far out, and the centre too.", "The U lowers the filled states of the shell that it acts on and raises the empty ones, so these figures depend on its size.", "In reality the 5f states of Np are much changed by spin–orbit coupling and by correlation, which are left out, so their figures are only a rough guide.", "The shares of the highest filled and the lowest empty state are means over any states that are degenerate with them. Those within 0.3 eV can differ, since a flatter band nearby can outweigh that state.", "The rest of the states lies in shells that aren't named, such as most elements' outer s, or in no orbital, as between the atoms. Most metals' empty p shells aren't projected on, so their neighbours' counts and shares take in part of that weight.", "The d shells of Sc and Np are wide enough to take in part of the neighbours' states, so their weight in the filled states can be too high.", "These states are calculated without spin–orbit coupling, which would split Rb 4p.", "The remaining notes are on the crystal's structure and ground state.", "The ground state's moments on neptunium are the spins alone, without the orbital moments that spin–orbit coupling brings. The real moments on neptunium, and their order, may be quite different, or they may vanish.", "With spin–orbit coupling a gap in r²SCAN+U is usually too narrow, so it needn't be nearer the real one than the gap without.", "r²SCAN+U can choose the wrong magnetic order, or give one to a crystal that really has none.", "With a U, an order of the f orbitals can distort a crystal far more than it really does."], "caution": "The crystal's structure or ground state is in some doubt; see the notes after the results.", "structure": {"cell": {"a": 12.775, "b": 7.831, "c": 7.558, "beta": 121.85}, "sites": [["Rb", "4i", 0.3832, 0, 0.6498], ["Sc", "2a", 0, 0, 0], ["Np", "2c", 0, 0, 0.5], ["Np", "4e", 0.25, 0.25, 0], ["O", "4i", 0.0618, 0, 0.3177], ["O", "4i", 0.3219, 0, 0.0673], ["O", "8j", 0.1242, 0.1878, 0.6742], ["O", "8j", 0.1279, 0.1929, 0.0641]], "relaxed_in": "r²SCAN+U (U = 1 eV on Np)", "starting_structure": "a calculated one from the Alexandria database"}, "values": {"filled_shells": {"Rb 4p": {"electrons_per_atom": 6.0, "centre_eV": -9.52, "lower_mark_eV": -9.6, "upper_mark_eV": -9.5}, "Sc 3d": {"electrons_per_atom": 1.1, "centre_eV": -3.0, "lower_mark_eV": -4.1, "upper_mark_eV": -1.1}, "Np 6d": {"electrons_per_atom": 1.7, "centre_eV": -3.27, "lower_mark_eV": -4.1, "upper_mark_eV": -2.0}, "Np 5f": {"electrons_per_atom": 3.5, "centre_eV": -1.64, "lower_mark_eV": -3.0, "upper_mark_eV": -0.2}, "O 2p": {"electrons_per_atom": 4.5, "centre_eV": -2.16, "lower_mark_eV": -3.8, "upper_mark_eV": -0.5}}, "shares_within_0.3_eV_of_the_valence_band_top_percent": {"O 2p": 54, "Np 5f": 40, "the rest": 5}, "shares_within_0.3_eV_of_the_conduction_band_bottom_percent": {"Np 5f": 100}, "shares_of_the_highest_filled_state_percent": {"O 2p": 71, "Np 5f": 19, "the rest": 10}, "shares_of_the_lowest_empty_state_percent": {"Np 5f": 100}}, "ground_state": {"method": "r²SCAN+U", "program": "dft", "energy_above_hull_meV_per_atom": 55, "magnetic_order": "antiferromagnetic"}, "notes_on_the_results": {"notes": ["The highest energy at which Rb 4p holds most of the states is −9.47 eV, and the next band begins 4.95 eV above that.", "The remaining notes are on the crystal's structure and ground state.", "The crystal's relaxation began in space group R-3m with 18 atoms in the primitive cell, and didn't keep that symmetry.", "The electrons with a U may settle in several states, and this is the lowest that a search found in this cell."]}, "run_times": {"this_property": ["r²SCAN+U single point with density of states (18 atoms, 4×4×4 k-mesh, 9×9×9 k-mesh for the density of states, spin-polarised): 16 min on 16 vCPUs (Intel Xeon)."]}}